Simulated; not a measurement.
{"material": "amorphous Sb₅₀Te₅₀", "family": "infrared chalcogenide glasses", "design": {"base": "Te", "second": "Sb", "second_percent": 50, "third": null, "third_percent": 0, "fourth": null, "fourth_percent": 0}, "nominal_atomic_percent": {"Sb": 50.0, "Te": 50.0}, "method": "One cell of this glass, which learned potentials quenched from the melt and DFT then relaxed. One cell's values scatter about the glass's. The melts were cooled under a load, which was chosen to bring six trial glasses near their measured densities. So fast a quench leaves more disorder than a real glass has, and the composition may really crystallise or unmix. The cells were relaxed in r²SCAN+rVV10 at one k-point, without spin, first by VASP and then more tightly by our DFT code, which moved this cell's atoms by up to 0.42 Å. The density, the neighbours, the spectrum and HSE06's levels are our DFT code's, of the cells as it left them. The moduli, the formation energy and any dielectric constant are VASP's, of the cells as VASP had left them. A cell counts as relaxed if no force is over 0.15 eV/Å. A learned potential proposes how the ions follow a strain or a field, and directions in which it slides are pinned. That can leave one cell's modulus a fifth too high. The moduli are Voigt's averages, an upper bound. Neighbours are counted within 0.4 Å of the sum of their covalent radii but not across four-membered rings, and their means are over the atoms. The mean bond length averages each kind of bond's median. The formation energy is from the elements' crystals and molecules, whose runs had their own cutoff and k-meshes, with no correction. The electrons' responses are plain r²SCAN's. The spectrum is our DFT code's, of independent electrons on a 2×2×2 mesh, with the empty bands raised by HSE06's shift. Tauc's line is fitted where α is 100,000 to 400,000 per cm. The index is at 1550 nm, from that spectrum alone. The index leaves out the defects' absorption, below the Tauc gap or under 0.25 eV in r²SCAN. A nearly gapless cell's index can be a fifth from the others'. The gap between a cell's HSE06 levels is left out where its gap at Γ in r²SCAN+rVV10 is under 0.25 eV, as such a cell may have a lower state with spin.", "check_against_measurements": {"summary": "Against measurements on chalcogenide films and glasses, this method's mean error, and its root-mean-square error in a change, were: density 3% low and 4% (32 cases, and 1 with no value); Young's modulus 14% low and 20% (32 cases); index 7% high and 11% (18 cases); dielectric constant κ 4% high and 24% (8 cases, and 2 with no value); Tauc gap 22% low and 29% (27 cases). Over amorphous materials of all sorts, they were 1% high and 2% for 50 bond lengths, and 1% high and 13% for 53 coordination numbers. Between like materials the Tauc gap did no better than predicting no change. There were too few cases to judge dielectric constant κ. No formation energy or thermal conductivity was compared. The check didn't have our DFT code's relaxation, spectra and levels, so the errors with those are untested.", "properties": {"density": {"bar": "met", "least_change_taken_as_resolved": "10%"}, "Young's modulus": {"bar": "missed, with an error in a change of 20%, against a bar of 13% and 44% for predicting no change", "least_change_taken_as_resolved": "22%"}, "refractive index": {"bar": "missed, with an error in a change of 11%, against a bar of 3.5% and 22% for predicting no change", "least_change_taken_as_resolved": "13%"}, "mean bond length": {"bar": "missed, with an error in a change of 2.7% among films, against a bar of 2% and 22% for predicting no change", "least_change_taken_as_resolved": "4%"}, "mean coordination number": {"bar": "missed, with an error in a change of 13% (15% among films), against a bar of 10% and 69% for predicting no change", "least_change_taken_as_resolved": "17%"}}, "failed": {"Tauc gap, between like materials": "an error in a change of 29%, against a bar of 9% and 24% for predicting no change"}}, "atoms_in_the_cell": {"Sb": 50, "Te": 50}, "density_g_per_cm3": 5.97, "youngs_modulus_gpa": null, "mean_coordination": 2.72, "mean_bond_length_angstrom": 2.892, "formation_energy_ev_per_atom": 0.023, "refractive_index": 5.03, "tauc_gap_ev": 0.653, "bulk_modulus_gpa": null, "shear_modulus_gpa": null, "hse06_gap_between_levels_at_gamma_ev": null, "failures": ["It gave no response to a field. As VASP had left it, its gap in r²SCAN is under 0.25 eV, which is too narrow for a finite field."], "structure_from_the_learned_potential": {"cubic_cell_side_angstrom": 14.939, "positions_angstrom": {"Sb": [[9.928, 11.445, 13.533], [3.626, 1.108, 9.458], [2.147, 14.819, 13.53], [9.633, 12.804, 8.898], [4.032, 11.67, 0.033], [7.117, 9.442, 3.249], [11.623, 1.872, 9.887], [10.301, 10.657, 10.756], [1.834, 13.83, 9.572], [5.75, 1.978, 12.528], [5.898, 14.663, 10.642], [9.168, 14.86, 0.391], [11.362, 13.935, 13.597], [9.932, 0.085, 11.315], [11.131, 7.32, 6.447], [0.746, 7.889, 9.157], [5.685, 1.314, 6.785], [14.258, 2.256, 11.12], [10.688, 5.35, 0.756], [4.631, 7.727, 0.474], [8.069, 3.843, 9.914], [12.279, 10.406, 4.177], [10.669, 8.253, 0.826], [8.262, 5.585, 13.857], [11.947, 14.771, 3.6], [1.974, 5.228, 13.651], [1.446, 0.072, 5.262], [4.679, 12.476, 3.917], [0.413, 11.886, 2.015], [13.073, 9.772, 8.174], [5.215, 6.671, 10.867], [13.166, 6.122, 11.462], [12.857, 2.833, 6.312], [13.477, 9.929, 13.255], [8.652, 13.349, 5.4], [8.681, 2.435, 3.516], [1.993, 3.327, 7.768], [9.165, 5.242, 3.233], [4.68, 2.127, 1.858], [8.857, 4.75, 7.282], [2.289, 3.719, 1.196], [6.481, 6.962, 5.038], [6.987, 10.063, 11.819], [0.024, 11.837, 7.437], [11.616, 5.045, 4.775], [2.474, 7.21, 3.93], [0.973, 4.649, 3.992], [13.079, 2.671, 13.737], [3.903, 10.237, 7.058], [13.683, 8.398, 5.723]], "Te": [[14.741, 14.542, 11.859], [5.048, 5.476, 13.485], [5.307, 4.217, 9.456], [9.891, 12.755, 2.948], [7.012, 3.703, 1.132], [13.305, 13.678, 1.226], [10.546, 10.682, 7.118], [4.33, 9.566, 13.012], [6.434, 14.851, 4.306], [9.856, 8.548, 3.626], [6.506, 12.227, 1.705], [11.083, 4.153, 11.971], [11.362, 7.996, 12.609], [0.505, 1.628, 0.58], [14.214, 1.886, 3.984], [2.763, 14.274, 2.604], [2.767, 2.303, 11.958], [0.174, 1.108, 7.944], [11.586, 5.735, 8.719], [6.486, 10.949, 9.287], [3.655, 13.453, 7.143], [7.873, 1.071, 8.691], [14.914, 5.117, 6.696], [12.15, 14.162, 8.56], [13.995, 5.31, 14.192], [7.718, 7.336, 7.648], [7.38, 12.607, 13.125], [8.72, 1.851, 13.196], [3.124, 2.474, 5.188], [5.173, 0.275, 14.721], [1.524, 10.37, 5.509], [3.407, 10.037, 2.303], [1.955, 5.6, 10.282], [4.577, 5.743, 2.743], [2.648, 9.93, 9.536], [6.591, 3.783, 5.623], [3.963, 7.171, 6.435], [0.531, 8.326, 12.009], [10.22, 1.333, 5.781], [10.893, 1.806, 1.646], [8.115, 6.779, 11.016], [13.912, 12.831, 4.985], [13.471, 5.727, 2.809], [1.778, 7.536, 0.415], [3.651, 12.967, 11.716], [7.121, 10.861, 5.678], [13.824, 9.445, 1.963], [1.071, 11.792, 14.191], [7.887, 8.185, 0.019], [12.921, 11.667, 11.067]]}}, "structure_relaxed_by_dft": {"cubic_cell_side_angstrom": 15.137, "positions_angstrom": {"Sb": [[10.04, 11.607, 13.721], [3.766, 1.343, 9.536], [2.081, 15.089, 13.525], [9.861, 12.956, 9.113], [4.065, 11.818, 15.132], [7.299, 9.518, 3.312], [11.754, 1.87, 9.979], [10.464, 10.77, 10.955], [1.985, 14.201, 9.554], [5.837, 2.038, 12.699], [5.969, 14.972, 10.745], [9.399, 14.988, 0.304], [11.604, 14.017, 13.708], [10.161, 0.034, 11.474], [11.265, 7.376, 6.484], [0.814, 8.164, 9.251], [5.879, 1.374, 6.915], [14.334, 2.325, 11.27], [10.881, 5.211, 0.904], [4.608, 7.808, 0.367], [8.14, 4.086, 10.139], [12.372, 10.66, 4.255], [10.731, 8.126, 0.858], [8.471, 5.256, 14.389], [12.061, 14.854, 3.709], [2.012, 5.199, 13.858], [1.373, 0.357, 5.226], [4.631, 12.651, 3.927], [0.432, 12.091, 2.1], [13.286, 9.89, 8.195], [5.352, 6.858, 11.024], [13.3, 6.116, 11.608], [12.945, 2.91, 6.342], [13.723, 9.947, 13.412], [8.626, 13.448, 5.523], [8.862, 2.402, 3.638], [1.92, 3.494, 7.84], [9.373, 5.192, 3.319], [4.59, 1.953, 1.789], [8.982, 4.971, 7.486], [2.255, 3.62, 1.165], [6.629, 6.992, 5.022], [7.045, 10.164, 12.181], [0.112, 11.932, 7.526], [11.859, 5.159, 4.76], [2.571, 7.144, 3.817], [0.934, 4.696, 4.04], [13.186, 2.684, 13.879], [3.99, 10.721, 7.577], [13.786, 8.552, 5.711]], "Te": [[14.93, 14.781, 11.79], [5.07, 5.643, 13.638], [5.397, 4.424, 9.552], [9.957, 12.865, 3.125], [7.14, 3.543, 1.179], [13.361, 13.755, 1.342], [10.807, 10.904, 7.24], [4.365, 9.716, 13.114], [6.45, 15.003, 4.419], [10.016, 8.671, 3.699], [6.463, 12.583, 1.811], [11.181, 4.236, 12.066], [11.624, 8.02, 12.915], [0.383, 1.592, 0.404], [14.294, 1.908, 3.989], [2.77, 14.659, 2.633], [2.853, 2.407, 12.042], [0.176, 1.241, 7.963], [11.759, 5.809, 8.794], [6.762, 10.954, 9.587], [3.839, 13.595, 7.299], [7.961, 1.154, 8.801], [15.106, 5.317, 6.673], [12.363, 14.319, 8.86], [14.201, 5.297, 14.31], [7.66, 7.463, 7.675], [7.483, 12.734, 13.41], [8.863, 1.755, 13.366], [3.167, 2.62, 5.308], [5.191, 0.244, 14.778], [1.682, 10.237, 5.928], [3.307, 10.289, 2.237], [2.121, 5.88, 10.185], [4.609, 5.703, 2.54], [2.405, 10.409, 9.89], [6.792, 3.776, 5.702], [4.105, 7.245, 6.215], [0.547, 8.318, 12.114], [10.417, 1.386, 5.921], [11.066, 1.676, 1.729], [8.211, 6.822, 11.173], [14.138, 12.949, 5.112], [13.769, 5.95, 2.852], [1.761, 7.553, 0.329], [3.664, 13.223, 11.726], [7.058, 11.021, 5.668], [13.939, 9.713, 2.037], [1.11, 12.128, 14.442], [7.974, 7.921, 0.192], [13.095, 11.725, 11.281]]}}, "structure_as_vasp_had_left_it": {"cubic_cell_side_angstrom": 15.124, "positions_angstrom": {"Sb": [[9.989, 11.589, 13.731], [3.773, 1.328, 9.532], [2.125, 15.081, 13.532], [9.83, 12.93, 9.112], [4.115, 11.764, 15.07], [7.234, 9.49, 3.295], [11.758, 1.908, 9.968], [10.488, 10.748, 10.963], [2.013, 14.145, 9.584], [5.866, 2.01, 12.712], [6.0, 14.938, 10.736], [9.398, 14.959, 0.311], [11.615, 13.964, 13.714], [10.186, 0.041, 11.455], [11.252, 7.453, 6.468], [0.725, 8.09, 9.274], [5.863, 1.368, 6.917], [14.362, 2.347, 11.249], [10.861, 5.206, 0.935], [4.581, 7.805, 0.352], [8.14, 4.079, 10.146], [12.403, 10.682, 4.182], [10.709, 8.135, 0.872], [8.432, 5.23, 14.405], [12.026, 14.88, 3.705], [1.972, 5.198, 13.811], [1.438, 0.3, 5.218], [4.707, 12.637, 3.94], [0.448, 12.052, 2.07], [13.259, 9.892, 8.187], [5.314, 6.824, 11.023], [13.254, 6.132, 11.6], [13.032, 2.912, 6.407], [13.71, 9.962, 13.441], [8.643, 13.524, 5.575], [8.833, 2.38, 3.622], [1.963, 3.463, 7.843], [9.334, 5.185, 3.344], [4.533, 1.928, 1.836], [9.019, 4.983, 7.503], [2.216, 3.627, 1.146], [6.596, 6.971, 5.041], [7.067, 10.155, 12.079], [0.096, 11.968, 7.541], [11.819, 5.153, 4.82], [2.518, 7.175, 3.898], [0.929, 4.644, 3.998], [13.174, 2.683, 13.852], [3.929, 10.64, 7.406], [13.795, 8.599, 5.683]], "Te": [[14.942, 14.782, 11.798], [5.021, 5.587, 13.627], [5.397, 4.389, 9.524], [9.921, 12.916, 3.154], [7.072, 3.579, 1.269], [13.335, 13.691, 1.326], [10.768, 10.902, 7.217], [4.39, 9.651, 13.023], [6.441, 15.024, 4.4], [9.962, 8.694, 3.718], [6.504, 12.543, 1.778], [11.152, 4.24, 12.044], [11.592, 8.043, 12.93], [0.362, 1.588, 0.393], [14.302, 1.904, 4.019], [2.758, 14.638, 2.614], [2.884, 2.409, 12.05], [0.196, 1.222, 7.961], [11.746, 5.862, 8.801], [6.731, 10.923, 9.482], [3.873, 13.571, 7.297], [7.997, 1.153, 8.787], [15.052, 5.222, 6.664], [12.355, 14.299, 8.906], [14.152, 5.308, 14.318], [7.676, 7.469, 7.677], [7.445, 12.745, 13.316], [8.892, 1.773, 13.371], [3.197, 2.619, 5.286], [5.224, 0.223, 14.814], [1.645, 10.55, 5.657], [3.356, 10.235, 2.225], [2.128, 5.858, 10.181], [4.581, 5.779, 2.586], [2.339, 10.371, 9.734], [6.829, 3.758, 5.701], [4.071, 7.203, 6.293], [0.556, 8.339, 12.147], [10.418, 1.234, 5.881], [11.044, 1.705, 1.689], [8.187, 6.812, 11.217], [14.053, 13.008, 5.129], [13.724, 5.921, 2.884], [1.727, 7.547, 0.321], [3.706, 13.195, 11.744], [7.017, 11.049, 5.63], [14.051, 9.61, 2.056], [1.155, 12.104, 14.423], [7.947, 7.907, 0.205], [13.107, 11.747, 11.282]]}}, "notes_on_the_results": {"why_null": "Values of hse06_gap_between_levels_at_gamma_ev that aren't known to be sound are left out. Values of youngs_modulus_gpa, bulk_modulus_gpa and shear_modulus_gpa that aren't known to be sound are left out."}, "run_times": ["melt and quench on a learned NEP in LAMMPS, and an anneal on PET-MAD-S 1.6, 6 runs (100 atoms): 1,160 to 1,489 s each on 4 vCPUs (AMD EPYC).", "r²SCAN+rVV10 relaxation in our DFT code, 5 runs (100 atoms): 143 to 884 s each on 8 vCPUs (AMD EPYC, Intel Xeon).", "r²SCAN optical spectrum and HSE06 levels in our DFT code, 5 runs (100 atoms): 145 to 417 s each on 16 vCPUs (AMD EPYC, Intel Xeon)."]}